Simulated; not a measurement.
{"formula": "ScAs", "space_group": "Fm-3m", "property": "electron–phonon coupling and superconductivity", "method": {"name": "Harmonic phonons and their coupling to the electrons by linear response in r²SCAN, without spin–orbit coupling, and then the isotropic Eliashberg equations, with an assumed μ* of 0.13, the conventional value (arXiv:cond-mat/9604124), which we take at the phonons' root mean square energy", "program": "dft", "known_error": "In our tests on 39 superconductors it gave 0.3 to 5.5 times the measured transition temperature, and typically 1.3 times, on 20 its λ was typically 1.5 times the value inferred from experiment, and a few metals that hardly superconduct, or don't, got transitions of up to 12 K."}, "notes": ["The mesh of phonons stands for a supercell 15 Å wide. The electrons' smearing of 0.4 eV, with which the phonons were calculated, can hide a weak charge-density wave. For the sums over the Fermi surface, the phonons and their coupling were interpolated onto a much denser mesh.", "A transition temperature of zero means that none was found down to 0.1 K."], "caution": "Some of these results are doubtful; see the notes after them.", "structure": {"cell": {"a": 5.475}, "sites": [["Sc", "4a", 0, 0, 0], ["As", "4b", 0.5, 0.5, 0.5]], "relaxed_in": "r²SCAN", "starting_structure": "a measured one from the Crystallography Open Database"}, "values": {"electron_phonon_coupling_lambda": 0.1, "lambda_by_the_element_that_moves": {"Sc": 0.06, "As": 0.04}, "three_lowest_branches_share_of_lambda_percent": 25, "most_strongly_coupled_share_of_the_zone_that_gives_half_of_lambda_percent": 6, "superconducting_temperature_K": 0.0, "superconducting_temperature_at_other_mu_star_K": {"0.10": 0, "0.16": 0}, "superconducting_temperature_anisotropic_K": 0.0, "sommerfeld_coefficient_with_phonon_enhancement_mJ_per_K2_per_mol_of_formula_units": 0.55, "states_of_both_spins_at_fermi_level_per_eV_per_atom": 0.11, "plasma_energy_eV": 2.6, "root_mean_square_fermi_speed_1e6_m_per_s": 0.71, "coupling_weighted_logarithmic_mean_phonon_energy_meV": 23, "coupling_weighted_root_mean_square_phonon_energy_meV": 26, "lambda_times_mean_square_phonon_energy_meV2": 72, "phonon_energy_below_which_half_of_lambda_lies_meV": 28, "highest_phonon_energy_meV": 36}, "ground_state": {"method": "r²SCAN", "program": "dft", "energy_above_hull_meV_per_atom": 0, "magnetic_order": "none"}, "notes_on_the_results": {"notes": ["With an eighth of the points on the mesh for the Fermi surface, λ comes out 2% lower. The full mesh's density of states is within 3% of the converged one. The phonons' own mesh wasn't refined."]}, "run_times": {"this_property": ["r²SCAN single point (2 atoms, 6×6×6 k-mesh): 4 s on 4 vCPUs (AMD EPYC).", "r²SCAN relaxation, 2 runs (2 atoms, 2 steps): 3 s (13×13×13 k-mesh) and 7 s (17×17×17 k-mesh) on 4 vCPUs.", "r²SCAN DFPT electron–phonon coupling with its ground state, Boltzmann resistivity and Eliashberg equations (2 atoms, 12×12×12 k-mesh, 4×4×4 q-mesh, 30×30×30 fine k- and q-mesh): 7.0 min on 16 vCPUs (AMD EPYC).", "Together these used 1.9 vCPU-hours."]}}